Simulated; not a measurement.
{"formula": "Ca2CeN2", "space_group": "R-3m", "property": "magnetic ground state among collinear orders", "method": {"name": "r²SCAN+rVV10", "program": "dft", "known_error": "On compounds of Ce, Yb and the actinides in our tests, it told rightly whether a magnet has a net moment or is an antiferromagnet in 29 of 41, and gave moments to 30 of 43 that have no magnetic order. Its competing phases and elements may have used any of our builds. Put on one zero, their energies agreed within 0.13 meV per atom in nine of ten, but about one magnetic run in fifty ended in another state."}, "notes": ["The moments are spins alone, and a site's is that within a sphere whose radius is about 0.4 of its atom's shortest bond.", "The polarisation is averaged over about 0.1 eV.", "r²SCAN leaves the 4f electron of trivalent Ce at the Fermi level, which can make an insulator a metal. A partly filled 4f shell has several states in r²SCAN, and a calculation can end in one that is up to 0.1 eV per atom above the lowest.", "r²SCAN+rVV10 can give a metal moments that are too large, or that the real one lacks, and can choose the wrong order.", "The moment on Ce is the spin alone, without the orbital moment, which opposes the spin and is usually larger."], "caution": "Some of these results are doubtful; see the notes after them.", "values": {"magnetic_order": "ferromagnetic", "kind_of_order_is_decided_in_this_method": false, "net_moment_μB_per_formula_unit": 0.66, "magnetisation_T": 0.075, "site_moments_μB": {"Ce": 0.52, "N": -0.03}, "spin_polarisation_at_fermi_level_percent": 66, "list_of_orders": [{"order": "parallel spins", "energy_meV_per_magnetic_atom": 0}, {"order": "spins opposed in none of the Ce–Ce pairs at 3.58 Å, none at 6.20 Å and all at 9.41 Å", "energy_meV_per_magnetic_atom": 2.2}, {"order": "spins opposed in 1/3 of the Ce–Ce pairs at 3.58 Å, 2/3 at 6.20 Å and 1/6 at 9.41 Å", "energy_meV_per_magnetic_atom": 15.3}, {"order": "spins opposed in 2/3 of the Ce–Ce pairs at 3.58 Å, 2/3 at 6.20 Å and 2/3 at 9.41 Å", "energy_meV_per_magnetic_atom": 26}]}, "structure": {"cell": {"a": 3.581, "c": 27.538}, "sites": [["Ca", "6c", 0, 0, 0.2326], ["Ce", "3a", 0, 0, 0], ["N", "6c", 0, 0, 0.3842]], "relaxed_in": "r²SCAN+rVV10", "starting_structure": "a calculated one from the Alexandria database"}, "ground_state": {"method": "r²SCAN+rVV10", "program": "dft", "energy_above_hull_meV_per_atom": 6}, "notes_on_the_results": {"notes": ["By their coarse meshes of k-points, the list's energies can be several meV off.", "The magnetic order is undecided, since the lowest states are too close to rank with confidence. One of them has opposed spins and no net moment, and the values are for another.", "This is the lowest state found from 11 collinear starts. The list's distances and energies, per Ce, are from rougher runs with fewer k-points, on the structure relaxed from parallel spins. With the two compared states relaxed and with the full k-points, the best other state lies 0.5 meV per Ce higher. The list leaves out further states, from +26 up."]}}